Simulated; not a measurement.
{"material": "amorphous Ni₅₂W₃₆N₁₂", "nominal_atomic_percent": {"N": 12.0, "Ni": 52.0, "W": 36.0}, "how_its_cells_were_made": "The learned potential PET-MAD-S 1.6 cooled 6 melts of about 100 atoms (starting temperature 3500 to 4000 K) at 78 to 87 K/ps, with its pressure corrected to DFT's, to 45% of their starting temperature, and then to 300 K in a few ps. VASP, in r²SCAN at one k-point, without spin, then relaxed each glass's atoms and volume at 0 K. Springs keep nitrogen atoms from pairing while a cell is hot, so a real melt might lose that nitrogen as gas. So fast a quench leaves more disorder than a real glass has, and the composition may really crystallise or unmix.", "cells": 5, "density": {"method": "The volume that VASP's r²SCAN gave after the learned potential's quench.", "known_error": "Against 31 measured amorphous metals it was 3% high on average, and its root-mean-square error in a change was 9%.", "g_per_cm3": 13.3}, "resistivity": {"method": "Calculated by the Kubo–Greenwood formula, in r²SCAN without spin, by our plane-wave PAW DFT code, at 500 eV on a shifted 3×3×3 mesh. The formula's delta function is broadened to a half-width of 0.1 eV at 1/e of its height. The cells' conductivities are averaged over the axes and then over the cells. The structure is VASP's relaxed one, with no thermal motion, so the temperature enters only by the Fermi function. Spin–orbit coupling, localisation beyond the cell, and a real sample's impurities, voids and surfaces are left out.", "known_error": "It narrowly missed our bar on 93 measured amorphous metals with under 40% of Mn, Fe and Co. It was about 10% low on average, and the root-mean-square error of the logarithm was 26% (32% among films), against 53% for one constant. By a split made afterwards, the 71 that are based on transition metals give 21% against 28%, with 83% of clearly different pairs in the right order, where our bar is 85%. All ten that measure over 300 µΩ cm came out at 0.4 to 0.7 of that. Only one of the 93 held nitrogen, and none was a boride or phosphide of an early transition metal.", "numerical_tests": "In tests on other cells, a 4×4×4 mesh moved seven resistivities by −2 to +7%. In PBEsol, 200 atoms moved three glasses' by about 1%, and raised a better conductor's by 19%. Our own sum on VASP's matrix elements agreed within 3% in three cells, in r²SCAN and PBEsol.", "cautions": ["Some of these results are doubtful; see the notes after them."], "at_300_k_microohm_cm": 162.0, "its_standard_error_over_the_cells": 3.0, "by_cell_microohm_cm": {"1": 168.0, "2": 168.0, "3": 153.0, "4": 159.0, "5": 162.0}, "at_other_broadenings_microohm_cm": {"0.05 eV": 167.0, "0.2 eV": 160.0, "0.4 eV": 153.0}, "notes_on_the_results": {"cautions": ["In cell 1, the program found no broadening at which the conductivity is level at 300 K.", "Among the checked alloys that were calculated at 100 to 200 µΩ cm, one constant did as well as this method (22%), so a small difference from another such alloy may not be real."]}}, "thermal_conductivity": {"method": "The electrons' part is from the same Kubo–Greenwood sums, in r²SCAN without spin, by our plane-wave PAW DFT code. The vibrations' part is by the harmonic theory of Allen and Feldman, in r²SCAN without spin, by our plane-wave PAW DFT code. That relaxed the atoms of cells 1 and 2 again, and found the force constants by perturbation theory, at 500 eV and Γ with the levels smeared by 0.2 eV. They were interpolated to 4×4×4 wavevectors, and the theory's delta function was given a standard deviation of 0.59 meV. The structure is frozen at every temperature. Anharmonicity and the long free paths of sound waves are left out.", "known_error": "It failed our check on 17 totals from laboratories, with a root-mean-square error of the logarithm of 44%, against 42% for a guess from one resistivity for all. Without one paper's three Fe–Sn films, whose values are indirect, those are 27 and 39%. By a split made afterwards, the seven non-magnetic ones, all bulk glasses of Zr or Pd, give 9 and 15%, but are too few to judge by. The electrons' part has the resistivity's error. In five non-magnetic glasses the vibrations' part was 0.4 to 0.8 of what the measured total leaves after the Wiedemann–Franz law. Only room temperature was compared.", "total_at_300_k_w_per_m_k": 5.08, "electrons_part_at_300_k_w_per_m_k": 4.55, "their_lorenz_number_v2_per_k2": 2.45e-08, "vibrations_part_at_300_k_w_per_m_k": 0.53, "total_by_temperature_w_per_m_k": {"100 K": 1.93, "150 K": 2.75, "200 K": 3.54, "250 K": 4.31, "300 K": 5.08, "400 K": 6.62, "500 K": 8.18, "600 K": 9.75}}, "thermopower": {"method": "The same Kubo–Greenwood sums, in r²SCAN without spin, by our plane-wave PAW DFT code.", "known_error": "It isn't converged in the mesh or the broadening, and halving or doubling that flipped its sign in about a third of 270 alloys. In three papers' nine glasses, eight of them based on Ca or Ga, its sign was right, and its root-mean-square error was 4 µV/K, against 6 for guessing zero. It didn't follow their changes with composition.", "at_300_k_microvolt_per_k": 1.0, "its_standard_error_over_the_cells": 2.0, "at_other_broadenings_microvolt_per_k": {"0.05 eV": -0.1, "0.2 eV": 0.8}}, "density_of_states": {"method": "Our sums over the same levels, in r²SCAN without spin, by our plane-wave PAW DFT code, each broadened by exp(−x²/s²) with s = 0.15 eV, and counting both spins.", "known_error": "It wasn't checked against measurements. A measured Sommerfeld coefficient is larger than the bare one, by the electrons' coupling to vibrations and spins.", "at_the_fermi_level_per_ev_and_atom": 0.72, "bare_sommerfeld_coefficient_mj_per_k2_and_mole_of_atoms": 1.7, "by_depth_below_the_fermi_level_per_ev_and_atom": {"0.5 eV": 1.0, "1 eV": 1.37, "1.5 eV": 1.65, "2 eV": 1.6, "2.5 eV": 1.6, "3 eV": 1.6, "3.5 eV": 1.41, "4 eV": 1.05, "4.5 eV": 0.79, "5 eV": 0.67, "5.5 eV": 0.46, "6 eV": 0.35, "6.5 eV": 0.31, "7 eV": 0.35, "7.5 eV": 0.34, "8 eV": 0.29}}, "thermodynamics": {"method": "Our harmonic sums over the modes of cells 1 and 2, in r²SCAN without spin, by our plane-wave PAW DFT code, at constant volume and with no part for electrons or spins.", "known_error": "They weren't checked against measurements. They leave out anharmonicity, expansion, the glass transition and the configurational entropy.", "heat_capacity_j_per_g_k": {"100 K": 0.141, "150 K": 0.182, "200 K": 0.204, "250 K": 0.218, "300 K": 0.227, "400 K": 0.237, "500 K": 0.243, "600 K": 0.246}, "vibrational_entropy_at_300_k_j_per_k_and_mole_of_atoms": 30.6, "zero_point_energy_mev_per_atom": 40.0}, "notes_on_the_results": {"remarks": ["One melt gave no relaxation. The relaxation stalled."]}, "run_times": ["r²SCAN ground state and Kubo–Greenwood sums in our DFT code, 5 runs (100 atoms): 218 to 238 s each on 16 vCPUs (AMD EPYC).", "r²SCAN relaxation, perturbation theory and Allen–Feldman sums in our DFT code, 2 runs (100 atoms): 742 to 775 s each on 16 vCPUs (AMD EPYC)."]}